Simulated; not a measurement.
{"formula": "Ra2NpS4", "space_group": "Pbam", "property": "refractive index and optical absorption", "method": {"name": "r²SCAN+rVV10 by independent particles, moved to HSE06's gap, without excitons, local fields, phonons or spin–orbit coupling", "program": "dft", "known_error": "We have no test on magnets, and in our tests on 54 other crystals with direct gaps over 1.2 eV, it missed the refractive index measured below the gap by 3% on average."}, "notes": ["Spin–orbit coupling, which is left out, splits a partly filled f shell, and may change the gap and this spectrum markedly.", "The onsets share the error of HSE06's gap. We have no test on such magnets, and in our tests on four magnetic dioxides of actinides HSE06 missed the measured gap by 0.3 eV on average.", "Coordinates of k are in the reciprocal axes of the conventional cell.", "The remaining notes are on the crystal's structure and ground state.", "Nearly all the compounds of Ra from which the hull is built are copies of like elements' compounds, so a missing competing phase is likelier than usual.", "A partly filled 5f shell has several states in r²SCAN, and a calculation can end in one that is up to 0.1 eV per atom above the lowest, with another gap and another ranking of the magnetic orders.", "The ground state's moments on neptunium are the spins alone, without the orbital moments that spin–orbit coupling brings. The real moments on neptunium, and their order, may be quite different, or they may vanish.", "r²SCAN puts the filled 5f levels of neptunium too high and the empty ones too low, so the real gap may be much wider than r²SCAN's.", "r²SCAN+rVV10 can choose the wrong magnetic order, or give one to a crystal that really has none."], "caution": "Some of these results are doubtful; see the notes after them.", "values": {"refractive_index_at_long_wavelengths": 2.23, "electronic_permittivity": 4.97, "refractive_index_at_589_nm": 2.35, "refractive_index_at_589_nm_by_polarisation": {"along a": 2.3, "along b": 2.32, "along c": 2.44}, "birefringence_at_long_wavelengths": 0.084, "birefringence_at_589_nm": 0.142, "abbe_number": null, "onset_of_direct_absorption_at_1_per_μm_eV": 2.54, "onset_above_band_gap_eV": 0.12, "onset_of_direct_absorption_at_10_per_μm_eV": 3.12, "direct_absorption_at_589_nm_per_μm": 0, "efficiency_of_an_ideal_solar_cell_0.5_μm_thick_by_direct_absorption_percent": 10.7}, "structure": {"cell": {"a": 7.937, "b": 12.588, "c": 4.334}, "sites": [["Ra", "4g", 0.0745, 0.3216, 0], ["Np", "2b", 0, 0, 0.5], ["S", "4g", 0.2089, 0.0503, 0], ["S", "4h", 0.135, 0.8084, 0.5]], "relaxed_in": "r²SCAN+rVV10", "starting_structure": "a guess, made by putting other elements into a known structure and scaling its cell"}, "ground_state": {"method": "r²SCAN+rVV10", "program": "dft", "energy_above_hull_meV_per_atom": 48, "magnetic_order": "ferromagnetic", "kind_of_order_is_decided_in_this_method": false}, "notes_on_the_results": {"notes": ["Every transition is moved up by 1.44 eV, which makes the least direct gap 2.45 eV, as in HSE06. The band gap in HSE06 is 2.42 eV, and without phonons nothing is absorbed between the two.", "The transition across r²SCAN+rVV10's least direct gap, at the zone-boundary point k = (0, 0, 0.5), is forbidden or nearly so: its Kane energy 2|p|²/m is under 0.01 eV. The first transition at that point whose mean Kane energy is 1 eV or more lies 2.06 eV higher.", "Some polarisation reaches 1 per μm at 2.53 eV, and at 2.74 eV all of them do, a spread of 0.21 eV. By axis, it is first reached at 2.53 eV along a, 2.53 eV along b and 2.74 eV along c.", "Up to 9 eV, the mean ε₂, smoothed by 0.1 eV, has peaks of 1.4 at 3.1 eV and 5.6 at 6.7 eV.", "The mean index rises by 0.1629 from 656 to 486 nm, for an Abbe number of 8.3, which doesn't count, since the crystal absorbs at or near those wavelengths.", "Sunlight (AM1.5G) offers 7.2 mA/cm² above the band gap of 2.42 eV, of which a film 500 nm thick on a mirror, with no reflection at its front, absorbs 5.5. With only the radiative loss of a perfect absorber with that gap, a film's efficiency would be 10.7%. That is as uncertain as the absorption near the edge.", "The shift exceeds the gap that it corrects, so the strength of the absorption near the edge is uncertain. Where that absorption is strong, the index is uncertain too, even at long wavelengths. In a magnet one shift for all transitions is crude, and those within an ion's own shell, which colour many such crystals, are missing. With Np, spin–orbit coupling could lower the edge by anything from almost nothing to about 1.2 eV, and no value from this spectrum is corrected for that. If p, d or f levels of Np form a band edge, spin–orbit coupling mixes them, which can brighten a weak or forbidden transition, though not one that parity forbids, and can shrink the spread between polarisations. r²SCAN+rVV10 misplaces the f levels of Np, so the transitions from or to them are unreliable.", "The remaining notes are on the crystal's structure and ground state.", "The magnetic order is undecided, since the lowest states are too close to rank with confidence.", "The gap depends on the order: in r²SCAN+rVV10 and on the same k-points, another state, with opposed spins and no net moment, has a gap that is 0.10 eV wider."]}, "run_times": {"this_property": ["HSE06 single point with band energies, 2 runs (14 atoms, 20 k-points, bands at 7 k-points, spin-polarised): 14 to 22 min each on 32 vCPUs (Intel Xeon).", "PBEsol+U single point, 2 runs (14 atoms, 6 k-points, spin-polarised): 17 to 49 s each on 4 vCPUs (Intel Xeon).", "PBEsol+U search for the lowest filling of the orbitals (14 atoms, 6 k-points, spin-polarised, light settings): 3.8 min on 4 vCPUs (Intel Xeon).", "r²SCAN+rVV10 single point with independent-particle optics, 2 runs (14 atoms, 96 k-points, spin-polarised): 2.6 min (1 k-point for the optics, 67 empty bands) and 15 min (120 empty bands, k·p interpolation between the k-points) on 16 vCPUs (Intel Xeon).", "Together these used 25 vCPU-hours."]}}